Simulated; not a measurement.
{"formula": "La2YAs2", "space_group": "P4/mbm", "property": "relaxed structure and formation energy", "method": {"name": "r²SCAN+rVV10", "program": "dft", "known_error": "On compounds with a large volume per atom in our tests, it missed measured formation enthalpies by 0.06 eV per atom and volumes by 1.7% on average. Its competing phases and elements may have used any of our builds. Put on one zero, their energies agreed within 0.13 meV per atom in nine of ten, but about one magnetic run in fifty ended in another state."}, "notes": ["A learned potential took the relaxation's first steps, and DFT finished it. No distortion of lower symmetry was looked for, except any that an order of spins or orbitals brings, so the crystal may be unstable against one.", "The hull is built from a list of measured and predicted phases of these elements, in the same method. Most of those were relaxed by a learned potential and then loosely by DFT, which in a few left the potential's cell as it was.", "In our tests the cohesive energies of 22 transition metals missed by 0.4 eV per atom on average, and a compound carries its elements' errors in proportion.", "The states at the Fermi level are averaged over about 0.1 eV.", "Our list of phases has no other structure of this formula, so none was compared."], "caution": "Some of these results are doubtful; see the notes after them.", "values": {"formation_energy_eV_per_atom": -1.444, "energy_above_hull_meV_per_atom": 24, "cohesive_energy_eV_per_atom": 5.23, "band_gap_eV": 0.0, "states_at_fermi_level_per_eV_per_atom": 0.76, "unenhanced_sommerfeld_coefficient_mJ_per_K2_per_mol_of_atoms": 1.79, "density_g_per_cm3": 6.33, "volume_Å3_per_atom": 27.12, "magnetic_order": "ferromagnetic", "kind_of_order_is_decided_in_this_method": false, "net_moment_μB_per_formula_unit": 0.61, "dimensions_of_bonding": 3, "is_polar": false, "nearest_neighbours_Å": {"Y–As": 3.02, "La–As": 3.03}, "neighbours": {"La": "6 As (2 at 3.03 and 4 at 3.25 Å), 1 La at 3.38 Å and 4 Y at 3.72 Å [LaAs₆ trigonal prism]", "Y": "4 As at 3.02 Å and 8 La at 3.72 Å", "As": "2 Y at 3.02 Å and 6 La (2 at 3.03 and 4 at 3.25 Å)"}, "lowest_mixture_of_other_formulas": [{"formula": "LaAs", "space_group": "Fm-3m", "share_of_atoms": 0.8, "formation_energy_eV_per_atom": -1.834, "structure_is_from": "the Materials Project"}, {"formula": "Y", "share_of_atoms": 0.2}], "energy_above_that_mixture_meV_per_atom": 24}, "structure": {"cell": {"a": 8.034, "c": 4.201}, "sites": [["La", "4g", 0.1488, 0.6488, 0], ["Y", "2b", 0, 0, 0.5], ["As", "4h", 0.3404, 0.8404, 0.5]], "relaxed_in": "r²SCAN+rVV10", "before_relaxation": {"source": "a calculated one from the Alexandria database", "space_group": "P4/mbm", "cell": {"a": 8.062, "c": 4.205}, "sites": [["La", "4g", 0.1504, 0.6504, 0], ["Y", "2b", 0, 0, 0.5], ["As", "4h", 0.3428, 0.8428, 0.5]]}}, "notes_on_the_results": {"notes": ["Through its 6 As, La shares faces with 3 La, edges with 6 La and 4 Y, and corners with 8 La (La–As–La 148°) and 4 Y. Through its 4 As, Y shares edges with 8 La, and corners with 8 La and 4 Y (Y–As–Y 140°).", "The formation energy is relative to double hcp La, hcp Y (ferromagnetic in r²SCAN+rVV10, unlike the real metal; the moments lower that metal by about 40 meV per Y atom) and grey As.", "The relaxed crystal is itself among the listed phases, one from Alexandria.", "The magnetic order is undecided, since the lowest states are too close to rank with confidence. DFT often gives a metal weak moments that the real one lacks, so this one's may not be real."]}, "run_times": {"relaxation_and_ground_state": ["The learned potential PET-MAD, first guess at the structure, which DFT may not use (10 atoms): 8 s on 4 vCPUs (Intel Xeon).", "r²SCAN+rVV10 single point, 5 runs (10 atoms): from 10 s (160 k-points, light settings) to 21 s (350 k-points) on 4 vCPUs (AMD EPYC), summing to 86 s.", "r²SCAN+rVV10 single point, 6 runs (spin-polarised): from 10 s (10 atoms, 192 k-points, light settings) to 26 s (20 atoms, 80 k-points, light settings) on 16 vCPUs, summing to 95 s.", "r²SCAN+rVV10 relaxation (10 atoms, 160 k-points, spin-polarised, 5 steps): 16 s on 16 vCPUs (AMD EPYC).", "r²SCAN+rVV10 single point with band energies (10 atoms, 350 k-points, bands at 103 k-points, spin-polarised): 24 s on 16 vCPUs (AMD EPYC).", "Together these used 42 vCPU-minutes."]}}